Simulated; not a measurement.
{"material": "amorphous Fe₆₉Nb₁₈B₁₃", "nominal_atomic_percent": {"B": 13.0, "Fe": 69.0, "Nb": 18.0}, "how_its_cells_were_made": "The learned potential PET-OMat-S 1.0 cooled 4 melts of about 100 atoms (starting temperature 2800 to 3500 K) at 78 to 96 K/ps, with its pressure corrected to DFT's, to 45% of their starting temperature, and then to 300 K in a few ps. VASP, in r²SCAN at one k-point, with collinear spin from a ferromagnetic start, then relaxed each glass's atoms and volume at 0 K. So fast a quench leaves more disorder than a real glass has, and the composition may really crystallise or unmix.", "cell": "Number 2 of 4. One cell's values scatter about the glass's.", "atoms_in_the_cell": {"B": 13, "Fe": 71, "Nb": 19}, "structure": {"method": "A learned potential's quench, relaxed in r²SCAN by VASP.", "cubic_cell_side_angstrom": 10.787, "positions_angstrom": {"B": [[2.68, 0.88, 5.14], [9.81, 3.71, 10.32], [10.03, 2.01, 2.62], [6.06, 7.53, 0.8], [6.87, 7.67, 6.58], [4.49, 4.09, 2.48], [1.28, 3.41, 8.15], [10.19, 9.28, 7.11], [2.83, 7.85, 4.85], [3.3, 2.04, 10.29], [2.31, 9.63, 9.97], [4.11, 1.25, 8.95], [4.28, 5.65, 8.59]], "Fe": [[9.75, 8.41, 9.11], [5.08, 7.69, 5.6], [7.45, 6.45, 4.89], [2.38, 4.71, 2.36], [0.31, 9.95, 10.43], [1.8, 2.34, 6.42], [2.86, 9.76, 5.89], [5.41, 9.8, 6.58], [8.3, 0.49, 2.39], [5.85, 0.16, 8.8], [1.17, 7.73, 9.86], [4.75, 0.69, 4.83], [1.15, 4.78, 6.49], [10.25, 2.87, 6.41], [3.97, 10.67, 10.72], [6.43, 4.79, 3.38], [5.54, 7.79, 8.21], [5.45, 2.18, 10.32], [6.31, 0.3, 0.73], [9.39, 1.53, 4.51], [1.93, 6.12, 0.55], [1.29, 9.34, 8.08], [8.93, 7.91, 6.21], [1.9, 8.94, 1.17], [3.72, 9.77, 8.41], [8.12, 3.54, 7.79], [5.53, 3.22, 4.91], [8.6, 1.13, 6.86], [1.8, 6.07, 4.58], [7.08, 9.08, 4.91], [7.81, 1.51, 9.22], [1.88, 0.74, 0.6], [7.15, 0.91, 4.86], [3.51, 4.41, 6.49], [7.41, 8.97, 1.6], [6.18, 4.05, 1.02], [10.31, 4.58, 8.46], [3.43, 3.23, 8.48], [7.92, 2.52, 0.62], [5.91, 4.03, 8.93], [9.84, 8.44, 1.02], [10.1, 4.1, 1.55], [0.88, 1.09, 4.24], [8.81, 7.96, 3.3], [3.57, 2.39, 1.47], [3.0, 7.34, 2.6], [10.35, 6.78, 4.73], [8.21, 3.09, 2.92], [1.24, 2.37, 2.23], [8.94, 5.24, 3.63], [6.04, 7.55, 3.1], [8.03, 4.63, 10.09], [4.83, 6.07, 1.62], [10.2, 2.29, 8.67], [5.99, 9.09, 10.18], [9.31, 5.14, 6.19], [4.73, 8.99, 1.56], [0.4, 0.38, 6.53], [1.22, 8.79, 3.56], [2.05, 5.41, 8.85], [9.9, 0.02, 8.61], [10.15, 5.98, 10.41], [7.89, 7.65, 10.31], [7.92, 3.39, 5.33], [0.92, 8.42, 5.84], [0.03, 10.57, 2.32], [8.45, 10.24, 10.57], [6.08, 10.31, 3.11], [4.23, 9.08, 4.0], [3.72, 1.05, 6.92], [6.01, 6.11, 10.06]], "Nb": [[10.14, 1.45, 0.31], [3.1, 7.13, 7.09], [7.76, 9.5, 7.85], [0.27, 6.49, 2.32], [9.61, 9.87, 4.84], [5.95, 2.12, 7.15], [3.91, 4.52, 10.69], [0.15, 3.84, 4.13], [7.89, 6.1, 1.56], [1.74, 1.03, 8.86], [2.99, 0.19, 2.81], [0.15, 6.85, 7.57], [3.76, 7.62, 10.19], [1.31, 3.46, 10.55], [8.09, 6.35, 8.15], [5.78, 2.04, 2.61], [4.23, 5.74, 4.29], [3.15, 2.94, 4.17], [5.9, 5.38, 6.78]]}}, "density": {"method": "The volume that VASP's r²SCAN gave after the learned potential's quench.", "known_error": "Against 31 measured amorphous metals it was 3% high on average, and its root-mean-square error in a change was 9%.", "g_per_cm3": 7.77}}